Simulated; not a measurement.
{"formula": "Mg2C3", "space_group": "Pnnm", "property": "point defect", "of": {"defect": "N on C's site", "site": ["C", "4g", 0.207, 0.8827, 0]}, "method": {"name": "DD-RSH-CAM supercell at one k-point, with the atoms held where r²SCAN left them after a search in PBEsol, and corrected for its size", "program": "VASP 6.6.1, with our DFT code for the band gap and the permittivities, and pydefect 0.10.1 for the correction", "known_error": "Seventeen donors' levels were 0.19 eV from measured ones on average, but the six deeper than 0.1 eV were 0.4 off and the worst 1.7."}, "notes": ["Charges from +1 to −1 were calculated, in a supercell of 80 atoms whose images lie 10.5 Å apart. There, at one mean-value k-point, away from Γ, VASP relaxed eleven defect structures with PBEsol, and then, with r²SCAN, the best at each charge that the defect held. A relaxation stops, often at its first step in the second functional, once it is predicted to gain under 4 meV more in the first or 8 meV in the second, and that gain is counted. One that runs out of steps may have up to 50 meV left. The size correction (after Kumagai and Oba) uses a static permittivity of 6.7 to 14.2 by axis. Of two sites it is on the one that is lowest at a charge of +1, by 2.05 eV in PBEsol. Its other charges were started only there, and on another site its levels may differ.", "VASP then ran DD-RSH-CAM on four of the defect's structures and on the perfect cell, with the atoms held. Those are the states that were stable in r²SCAN or might become so, and the hybrid hasn't tested any other charge. The valence-band top is the perfect cell's highest level, moved by r²SCAN's step from its k-point to the true top, and the gap of 3.0 eV is DD-RSH-CAM's by our DFT code. DD-RSH-CAM's share of exact exchange falls from 100% at short range to 19% at long range, which is the inverse of the crystal's electronic permittivity, and is half way between at 0.4 Å.", "Only the nearest neighbours are listed, so longer bonds may be left out.", "The remaining notes are on the crystal's structure and ground state.", "The gap in r²SCAN is typically 20 to 30% too narrow, by our tests."], "caution": "Some of these results are doubtful; see the notes after them.", "structure": {"cell": {"a": 5.264, "b": 6.401, "c": 3.718}, "sites": [["Mg", "4g", 0.3917, 0.2089, 0], ["C", "2a", 0, 0, 0], ["C", "4g", 0.207, 0.8827, 0]], "relaxed_in": "r²SCAN", "starting_structure": "a calculated one from the Materials Project"}, "values": {"host_band_gap_eV": 2.96, "stable_charges": [1, -1], "further_charges_may_be_stable": true, "transition_levels": [{"charges": "+1/-1", "above_valence_band_eV": 2.42, "below_conduction_band_eV": 0.55}]}, "ground_state": {"method": "r²SCAN", "program": "our DFT code", "energy_above_hull_meV_per_atom": 59, "magnetic_order": "none"}, "notes_on_the_results": {"notes": ["As the Fermi level rises through the gap, the defect's charge goes from +1 to −1. (+1/−1) lies 2.42 eV above the valence-band top and 0.55 eV below the conduction-band bottom. It takes more than one electron at once (negative U), and there the charge 0 lies 0.14 eV higher.", "Counting from the valence-band top, the study from r²SCAN's energies, in HSE06's gap of 2.4 eV, has (+1/0) at 1.76 eV. That puts (+1/0) 0.66 eV below HSE06's conduction-band bottom. That study's energy at a charge of 0 isn't plain r²SCAN's, whose self-interaction tends to spread a carrier. The trapped electron's energy is taken from its orbital, as calculated in the same structure without that carrier. Not all of that study's levels are settled.", "At a charge of +1, it has 1 C at 1.28 Å, where C had 1 C at 1.32 Å. At a charge of −1, it has 1 C at 1.42 Å, where C had 1 C at 1.32 Å, and lies 0.3 Å off the site.", "At a charge of +1, DD-RSH-CAM leaves a force of 0.7 eV/Å, net of any in the perfect cell, on an atom, so that state might gain up to some tenths of an eV by relaxing. With self-interaction taken out, the study in r²SCAN traps an electron 0.66 eV from the conduction-band bottom, at a charge of 0. Methods can differ by half an eV or more on such a carrier, even on one structure.", "No starting structure put a second electron into the first one's distortion, so a state with two may lie lower than any here, which would deepen its level or add one."]}, "run_times": {"this_property": ["Our DFT code, r²SCAN DFPT permittivity and Born charges with their ground state (10 atoms, 120 k-points, further k-points of its own for the field's response): 8 s on 16 vCPUs (AMD EPYC).", "Our DFT code, RPA@r²SCAN dielectric matrix at one q-point with its ground state (10 atoms, 4 k-points, 1,124 empty bands, 150 eV screening cutoff): 13 s on 16 vCPUs (AMD EPYC).", "Our DFT code, DD-RSH-CAM single point (10 atoms, 90 k-points): 23 s on 16 vCPUs (AMD EPYC).", "Our DFT code, DD-RSH-CAM's screened stand-in single point with band energies (10 atoms, 90 k-points, bands at 3 k-points): 57 s on 16 vCPUs (Intel Xeon).", "Our DFT code, r²SCAN single point (10 atoms, 72 k-points): 3 s on 4 vCPUs (AMD EPYC 9R45).", "Our DFT code, HSE06 single point with band energies (10 atoms, 90 k-points, bands at 3 k-points): 19 s on 16 vCPUs (AMD EPYC).", "Our DFT code, r²SCAN single point with band energies (10 atoms, 192 k-points, bands at 4 k-points): 8 s on 4 vCPUs (Intel Xeon Platinum 8259CL).", "Our DFT code, r²SCAN DFPT Γ-point phonons, permittivity and Born charges with their ground state (10 atoms, 120 k-points, further k-points of its own for the field's response): 36 s on 4 vCPUs (AMD EPYC).", "pydefect, finite-size charge corrections, 16 runs: 2 to 3 s each on 4 vCPUs, summing to 33 s.", "Its runs, timed or not, include those on the perfect crystal, and the semilocal search for the defect's structures."]}}